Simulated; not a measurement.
{"formula": "Ni2PTe2", "space_group": "P6_3/mmc", "property": "one free layer's structure and bands, and the energy to peel it off the crystal", "method": {"name": "r²SCAN+rVV10", "program": "dft", "known_error": "In our tests its exfoliation energies lay within the wide scatter of measurements for three crystals and 35% under the one measurement for a fourth, and of gapless layers only graphene has been compared, whose work function it put 0.3 eV too low."}, "notes": ["The layer's values leave out spin–orbit coupling.", "The shortest contact between the crystal's layers is Te–Te.", "The layer was relaxed with about 14 Å of vacuum between its images, keeping its symmetry, and wasn't tested for distortions or unstable vibrations. Its cell is converged to about 0.3% by its stress, with any steps made between relaxations in fixed cells.", "The space group and the ground state are the bulk crystal's, as are the sizes of the errors in the later notes, though their warnings about the method hold for the layer too."], "caution": "Some of these results are doubtful; see the notes after them.", "structure": {"free_layer": {"layer_group_in_its_standard_setting": "p-6m2", "cell": {"a": 3.565, "b": 3.565, "gamma": 120.0}, "columns": ["element", "x", "y", "height_Å"], "atoms": [["Ni", 0.6667, 0.3333, -1.175], ["Ni", 0.6667, 0.3333, 1.175], ["P", 0.3333, 0.6667, 0.0], ["Te", 0.0, 0.0, -2.635], ["Te", 0.0, 0.0, 2.635]], "relaxed_in": "r²SCAN+rVV10"}, "bulk_crystal": {"cell": {"a": 3.565, "c": 17.787}, "sites": [["Ni", "4e", 0, 0, 0.1837], ["P", "2c", "1/3", "2/3", 0.25], ["Te", "4f", "1/3", "2/3", 0.6014]], "relaxed_in": "r²SCAN+rVV10", "starting_structure": "a guess, made by putting other elements into another crystal's structure, and relaxing or resizing it with learned potentials"}}, "values": {"exfoliation_energy_meV_per_Å2": 23.5, "exfoliation_energy_meV_per_atom": 52, "exfoliation_energy_from_a_better_stacking_meV_per_Å2": 28.0, "layer_band_gap_eV": 0.0, "layer_states_at_fermi_level_per_eV_per_atom": 0.44, "layer_work_function_eV": 4.45, "layer_magnetic_order": "none", "layer_thickness_between_outermost_nuclei_Å": 5.27, "layer_strain_when_freed_percent": 0.0, "layer_spacing_in_the_crystal_Å": 8.89, "shortest_contact_between_layers_Å": 4.15}, "ground_state": {"method": "r²SCAN+rVV10", "program": "dft", "energy_above_hull_meV_per_atom": 79, "magnetic_order": "none"}, "notes_on_the_results": {"notes": ["By an estimate from runs of rigid layers, the crystal would gain 4.5 meV/Å² by sliding its layers to another stacking."]}, "run_times": {"this_property": ["r²SCAN+rVV10 single point, 6 runs (10 atoms, 1,024 k-points): 11 to 53 s each on 16 vCPUs (AMD EPYC), summing to 2.5 min.", "r²SCAN+rVV10 single point, 4 runs (5 atoms, 256 k-points, cell with vacuum): from 11 s to 22 s (spin-polarised) on 4 vCPUs (AMD EPYC), summing to 65 s.", "r²SCAN+rVV10 relaxation in a fixed cell, 2 runs (5 atoms, 256 k-points, cell with vacuum): 15 s (3 steps) and 16 s (5 steps) on 4 vCPUs (AMD EPYC).", "r²SCAN+rVV10 single point with band energies (5 atoms, 256 k-points, bands at 111 k-points, cell with vacuum): 23 s on 4 vCPUs (AMD EPYC).", "Together these used 48 vCPU-minutes."]}}